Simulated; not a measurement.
{"formula": "VOF2", "space_group": "P1", "property": "band gap and magnetic moments under pressure", "method": {"name": "r²SCAN+U (U = 1 eV on V), from cells of slightly less and more volume with the shape and atoms relaxed, at 0 K", "program": "dft", "known_error": "In our tests of r²SCAN on nine mostly stiff crystals without moments, the gap's dE/d ln V was on average 1.0 eV from the measured one and its dE/dP 7 meV per GPa, though a soft crystal's error per GPa can be many times that, and those tests say nothing of a magnet's slopes."}, "notes": ["The remaining notes are on the crystal's structure and ground state.", "In our tests on five chlorides and bromides, the gap in r²SCAN with a U was up to 1.5 eV too narrow. We have tested no fluoride, whose gap may be several eV too narrow.", "r²SCAN+U can choose the wrong magnetic order, or give one to a crystal that really has none."], "caution": "Some of these results are doubtful; see the notes after them.", "values": {"gap_slope_with_pressure_meV_per_GPa": -44.2, "gap_slope_with_log_volume_eV": 1.04, "least_direct_gap_slope_with_log_volume_eV": 0.77, "log_moment_slope_with_log_volume": 0.01, "hydrostatic_bulk_modulus_GPa": 23.5}, "structure": {"cell": {"a": 5.121, "b": 5.12, "c": 13.101, "alpha": 89.46, "beta": 89.8, "gamma": 60.45}, "sites": [["V", "1a", 0, 0, 0], ["V", "1a", 0.0147, 0.9595, 0.4949], ["V", "1a", 0.3048, 0.3315, 0.8373], ["V", "1a", 0.3417, 0.3588, 0.3287], ["V", "1a", 0.6331, 0.6385, 0.6662], ["V", "1a", 0.693, 0.6684, 0.1625], ["O", "1a", 0.0876, 0.679, 0.4187], ["O", "1a", 0.0996, 0.2494, 0.9134], ["O", "1a", 0.348, 0.74, 0.5876], ["O", "1a", 0.4194, 0.5562, 0.2491], ["O", "1a", 0.5858, 0.4296, 0.7512], ["O", "1a", 0.9014, 0.7495, 0.0879], ["F", "1a", 0.0057, 0.3825, 0.2514], ["F", "1a", 0.249, 0.1001, 0.4227], ["F", "1a", 0.2672, 0.6677, 0.9177], ["F", "1a", 0.3204, 0.9363, 0.0905], ["F", "1a", 0.4218, 1.0027, 0.7434], ["F", "1a", 0.6021, 0.9694, 0.2645], ["F", "1a", 0.6642, 0.2673, 0.4234], ["F", "1a", 0.6775, 0.0667, 0.9126], ["F", "1a", 0.7288, 0.3352, 0.0811], ["F", "1a", 0.7533, 0.9202, 0.5874], ["F", "1a", 0.9235, 0.3355, 0.5871], ["F", "1a", 0.9978, 0.5975, 0.7466]], "relaxed_in": "r²SCAN+U (U = 1 eV on V)", "starting_structure": "a calculated one from the Materials Project"}, "ground_state": {"method": "r²SCAN+U", "program": "dft", "energy_above_hull_meV_per_atom": 26, "band_gap_eV": 1.26, "magnetic_order": "ferromagnetic", "kind_of_order_is_decided_in_this_method": false}, "notes_on_the_results": {"notes": ["With 2% less and more volume (steps of 0.02 in ln V), and the shape and atoms relaxed, in the same magnetic order, the pressure changes by +0.50 and −0.44 GPa, which is a bulk modulus of 23.5 GPa. Each 1% of volume changes a by 0.53%, b by 0.49% and c by −0.02%, and the angles too.", "The r²SCAN+U gap changes by −20 meV when squeezed and by +21 meV when stretched, so dE/d ln V is 1.04 eV and dE/dP is −44.2 meV per GPa.", "The least direct gap changes by −14 meV when squeezed and by +17 meV when stretched, so its dE/d ln V is 0.77 eV and its dE/dP is −32.9 meV per GPa.", "The integral of the spin density's size, which is 0.32 μB per atom, changes by −0.02% when squeezed and by +0.03% when stretched, so d ln m/d ln V is 0.01. The net moment doesn't change.", "A slope of under 1 eV in the volume is within the method's error, so even its sign is unsure.", "The remaining notes are on the crystal's structure and ground state.", "The crystal lies 26 meV per atom above another structure of this formula, one from our own calculations in space group Cc.", "The magnetic order is undecided, since the lowest states are too close to rank with confidence."]}, "run_times": {"this_property": ["r²SCAN+U relaxation in a fixed cell, 9 runs (24 atoms, 140 k-points, spin-polarised): from 78 s (3 steps) to 6.3 min (7 steps) on 16 vCPUs, summing to 34 min.", "r²SCAN+U single point with band energies, 3 runs (24 atoms, 140 k-points, spin-polarised): from 59 s (bands at 56 k-points) to 76 s (bands at 57 k-points) on 16 vCPUs (AMD EPYC), summing to 3.4 min.", "Together these used 9.9 vCPU-hours."]}}